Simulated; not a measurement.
{"formula": "Fe2Pd8Ge", "space_group": "C2/m", "property": "magnetocrystalline anisotropy and orbital moments", "method": {"name": "r²SCAN with spin–orbit coupling, in the projected form, by second variation, summed by tetrahedra", "program": "dft", "known_error": "On 20 ferromagnetic metals in our tests, given their measured structures and orders, it had the measured easy direction for 16 and the anisotropy constant within a factor of two for 10, but another order can reverse its sign. r²SCAN has no unique form for spins that can tilt. On 60 random magnets with small cells, in the DFT code but with smearing, older PAW data and coarser k-meshes, the spin–orbit part in its multicollinear form, which we trust less, differed from the projected form's by a median of 21%, and had the other sign for 6. In the projected form, second variation came within 10% of self-consistent runs for 56 of the 58 of those that had both."}, "notes": ["The anisotropy field is 2K/M, the magnetic hardness is √(K/μ₀M²), and the bound on the energy product is for a coercivity as large as that field.", "The anisotropy is for 0 K, and includes the dipolar energy. We haven't tested the orbital moments against measurements.", "An element's sites are numbered as they come in the structure.", "The remaining notes are on the crystal's structure and ground state.", "r²SCAN puts the magnetic metals Cr, Fe and Co too low in energy beside many of their compounds, so one that has been made can seem unstable, most of all where that element is among its competing phases.", "r²SCAN can give a metal moments that are too large, or that the real one lacks, and can choose the wrong order."], "structure": {"cell": {"a": 13.766, "b": 4.017, "c": 5.966, "beta": 103.72}, "sites": [["Fe", "4i", 0.2819, 0, 0.346], ["Pd", "4i", 0.0973, 0, 0.4622], ["Pd", "4i", 0.175, 0, 0.9273], ["Pd", "4i", 0.3424, 0, 0.7778], ["Pd", "4i", 0.4608, 0, 0.248], ["Ge", "2a", 0, 0, 0]], "relaxed_in": "r²SCAN", "starting_structure": "a calculated one from the Alexandria database"}, "values": {"anisotropy_constant_MJ_per_m3": 0.46, "anisotropy_energy_meV_per_magnetic_atom": 0.23, "easy_axis": "b", "hard_axis": "[1 0 −0.53]", "direction_is_clear_of_the_k_point_error": true, "anisotropy_field_T": 1.9, "magnetic_hardness_parameter": 1.26, "bound_on_the_energy_product_kJ_per_m3": 72, "spin_magnetisation_T": 0.6, "orbital_moments_μB": {"spins along b": {"Fe": 0.055, "Pd1": 0.02, "Pd2": 0.022, "Pd3": 0.032, "Pd4": 0.013}, "spins along [0.19 0 1]": {"Fe": 0.061, "Pd1": 0.027, "Pd2": 0.019, "Pd3": 0.025, "Pd4": 0.011}}}, "ground_state": {"method": "r²SCAN", "program": "dft", "energy_above_hull_meV_per_atom": 44, "magnetic_order": "ferromagnetic"}, "notes_on_the_results": {"notes": ["Spin–orbit coupling is added to the collinear state by second variation. In r²SCAN the spin moments within atomic spheres are Fe 3.49, Pd1 0.19, Pd2 0.21, Pd3 0.29, Pd4 0.10 μB.", "The easiest direction is b. Spins along [0.19 0 1] cost 0.228 meV per magnetic atom more, and along [1 0 −0.53], the hardest, 0.447. The barrier between the first two is K = 0.46 MJ/m³, to within about 0.04 from the k-points and how they are summed.", "In meV per magnetic atom, the energy along [0.19 0 1] less that along b is made of +0.221 from spin–orbit coupling in second variation with smearing, −0.017 from removing the smearing and +0.024 from the dipolar fields between the atoms (without a sample's shape). Half the change in each element's spin–orbit energy is Fe +0.036, Pd +0.190, Ge −0.005. That splits what two elements cause together equally between them, and would add up to the first part if second order were exact.", "Orbital moments are means over a site's atoms, projected on orthogonalised (Löwdin) atomic orbitals, in second variation, and positive where parallel to the atom's spin.", "The dipolar part is summed over the spin density of the run without spin–orbit coupling. It leaves out each atom's field on itself, taking an atom to be all the points that lie nearest to it.", "In its projected form, r²SCAN sees the spin density only along the direction that is being tested, so a tilt of the spins away from that direction has no exchange field.", "The finest k-mesh has 2,304 points. The directions' energies are summed on it by tetrahedra, which have no smearing but converge more slowly with the k-mesh. The density, the spin and orbital moments and the elements' shares have a Gaussian smearing of 0.1 eV. The PAW data and the cutoff, of 561 eV, are the defaults of the DFT code."]}, "run_times": {"this_property": ["r²SCAN single point (11 atoms, 288 k-points, spin-polarised): 32 s on 8 vCPUs (Intel Xeon).", "NumPy and SciPy, dipolar sum over the spin density: 5 s on 8 vCPUs (Intel Xeon).", "r²SCAN single point with force-theorem magnetic anisotropy, continued from the converged state (11 atoms, 288 k-points, 2,304-point k-mesh for the non-self-consistent bands, spin-polarised): 5.6 min on 8 vCPUs (Intel Xeon).", "Together these used 49 vCPU-minutes."]}}